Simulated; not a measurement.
{"formula": "SrCaRhSi", "space_group": "R3m", "property": "optical response and colour of a metal", "method": {"name": "r²SCAN+rVV10", "program": "dft", "known_error": "In our tests on 21 metals, its reflectance near 633 nm missed the measured one by 4 percentage points in the median, but by 19 to 28 in copper, TiN and AuAl₂, and in an earlier test by 38 in VN."}, "notes": ["The spectrum is that of independent particles, without local fields or spin–orbit coupling. The free electrons' damping isn't calculated, but taken as 0.1 eV. The transitions between bands are smeared by 0.1 eV, and their lifetimes, which would smooth peaks and dips, are left out.", "A reflectance is a flat surface's at normal incidence, and the colour is that of its mirror reflection in daylight. They and ε are means over polarisations. The film is free-standing and has that mean ε, and the sunlight is AM1.5G. The sphere is far smaller than the wavelength, and a value for a range is a mean over photon energy. The dip is the lowest clear local minimum from 390 to 750 nm, and its place is only rough.", "Local fields would change ε most for light polarised perpendicular to its layers.", "The lowest plasmon is taken as the first energy at which ε₁ rises through zero with an ε₂ under 2, or under 5 if that zero is sharp. The strongest peak of energy loss can lie far higher. Over 8 eV ε₁ often grazes zero, so the plasmon can be many eV wide, and another zero could have counted. Its energy hasn't been tested against measurement."], "values": {"unscreened_plasma_energy_of_free_electrons_eV": 4.33, "least_unscreened_plasma_energy_over_polarisations_eV": 2.2, "polarisation_of_plasmon_and_onset": "across c", "lowest_plasmon_eV": 11.33, "interband_onset_eV": null, "reflectance_percent": {"450 nm": 47, "550 nm": 49, "633 nm": 68, "650 nm": 66}, "permittivity_at_633_nm": {"ε1": -7.2, "ε2": 7.3}, "dip_in_reflectance": {"wavelength_nm": 520, "reflectance_percent": 41}, "interband_ε2": {"0.5 eV": 55, "0.75 eV": 17, "1 eV": 8.3, "1.25 eV": 12, "1.5 eV": 10, "2 eV": 6.0, "3 eV": 4.6, "5 eV": 3.0}, "plasmonic_quality_−ε1/ε2_at_633_nm": 0.99, "colour_CIELAB": {"L*": 78, "a*": 15, "b*": 7, "C*": 16}, "sunlight_absorbed_by_an_opaque_piece_percent": 40, "daylight_through_a_10_nm_film_percent": 55, "width_of_hyperbolic_range_eV": 0.07, "absorption_of_a_small_sphere_in_water_um2_per_um3": {"400 to 700 nm": 37, "700 to 1350 nm": 7.5}, "mean_interband_ε2_from_800_to_2500_nm": 16}, "structure": {"cell": {"a": 4.118, "c": 23.892}, "sites": [["Sr", "3a", 0, 0, 0], ["Ca", "3a", 0, 0, 0.1726], ["Rh", "3a", 0, 0, 0.424], ["Si", "3a", 0, 0, 0.7583]], "relaxed_in": "r²SCAN+rVV10", "starting_structure": "a calculated one from the Alexandria database"}, "ground_state": {"method": "r²SCAN+rVV10", "program": "dft", "energy_above_hull_meV_per_atom": 80, "magnetic_order": "none"}, "notes_on_the_results": {"notes": ["The free electrons' plasma energy is 4.33 eV (5.1 across c and 2.2 along c). The plasmon is given for light polarised across c, where the crystal conducts best. That polarisation's ε₁ first rises through zero at 4.90 eV, but with an ε₂ of 2.5 that is too damped to count as a plasmon. With such a loss a zero counts only if its width is under a fifth of its energy, and this one's width is 1.91 eV. The lowest zero that is sharp, or has little loss, is the plasmon at 11.33 eV.", "Up to 8 eV, the mean ε₂ of the transitions between bands has local peaks of 7.1 at 2.6 eV and 3.7 at 5.2 eV. For light polarised across c, the ε₂ of the transitions between bands is already over 1 at 0.3 eV, the lowest energy that is looked at, so no onset is given. A clear window, in which it stays under 1 just above the plasmon, is looked for only where the plasmon lies under 5 eV.", "At 633 nm, by axis, ε is −12 + 5.3i across c and 2.4 + 11i along c. Depending on the polarisation, it reflects 81% across c and 41% along c, a contrast of 40 points.", "Between 0.5 and 5 eV, a small sphere of it in water absorbs with its most prominent peak at 3.31 eV, where its cross-section for each volume is 88 μm² per μm³ and ε is −2.5 + 2.9i for the polarisation that absorbs most. The sphere's plasmon needs ε₁ near −3.5 and a small ε₂.", "From 1.34 eV to 1.41 eV the crystal is hyperbolic: ε₁ is negative for one polarisation and positive for another, and in both larger in size than ε₂. The loss matters least at 1.36 eV, where ε is −16 + 15i across c and 4.4 + 3.9i along c. Its lower end is set by the positive ε₁, and just beyond it ε is 3.8 + 3.8i along c. Its upper end is set by the negative ε₁, and just beyond it ε is −14 + 14i across c."]}, "run_times": {"this_property": ["r²SCAN+rVV10 single point with independent-particle optics (4 atoms, 578 k-points, 289-point k-mesh for the optics, 69 bands, k·p interpolation between the k-points): 35 s on 4 vCPUs (AMD EPYC)."]}}